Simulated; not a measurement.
{"formula": "Fe2CoGa", "space_group": "F-43m", "property": "relaxed structure and ground state", "method": {"name": "BLYP", "program": "dft", "in_general": "The crystal is relaxed with density functional theory in a plane-wave PAW code, using BLYP, a GGA functional, with spin. DFT starts from a learned potential's guess (PET-MAD or PET-OMat) where that lies near the starting structure, and from the starting structure too where the guess goes far. A few collinear magnetic orders are tried wherever a moment survives, and the relaxation keeps the starting symmetry unless such an order lowers it. All this is at 0 K, for perfectly ordered crystals, without zero-point energy, spin–orbit coupling, a Hubbard U or long-range dispersion forces."}, "structure": {"cell": {"a": 5.821}, "sites": [["Fe", "4a", 0, 0, 0], ["Fe", "4c", 0.25, 0.25, 0.25], ["Co", "4b", 0.5, 0.5, 0.5], ["Ga", "4d", 0.75, 0.75, 0.75]], "relaxed_in": "BLYP", "starting_structure": "a calculated one from the Materials Project", "before_relaxation": {"space_group": "F-43m", "cell": {"a": 5.711}, "sites": [["Fe", "4a", 0, 0, 0], ["Fe", "4c", 0.25, 0.25, 0.25], ["Co", "4b", 0.5, 0.5, 0.5], ["Ga", "4d", 0.75, 0.75, 0.75]]}}, "values": {"volume_Å3_per_atom": 12.33, "density_g_per_cm3": 8.09, "formation_energy_eV_per_atom": -0.059, "band_gap_eV": 0.0, "magnetic_order": "ferromagnetic", "net_spin_moment_μB_per_formula_unit": 5.45, "largest_atomic_spin_moment_μB": 2.57}, "notes_on_the_results": {"notes": ["Relaxed Fe₂CoGa: space group F-43m, 4 atoms in the primitive cell, 12.33 Å³ per atom, 8.09 g/cm³", "Neighbours: Fe1 has 4 Fe at 2.52 Å, 4 Ga at 2.52 Å and 6 Co at 2.91 Å. Fe2 has 4 Co at 2.52 Å, 4 Fe at 2.52 Å and 6 Ga at 2.91 Å. Co has 10 Fe (4 at 2.52 and 6 at 2.91 Å) and 4 Ga at 2.52 Å. Ga has 4 Co at 2.52 Å and 10 Fe (4 at 2.52 and 6 at 2.91 Å).", "Formation energy: −0.059 eV per atom, from ferromagnetic bcc Fe (space group Im-3m), ferromagnetic hcp Co (space group P6_3/mmc) and α-Ga (space group Cmce).", "Magnetism: ferromagnetic, with a net moment of 5.45 μB per formula unit (μ₀M = 1.289 T). The moments within atomic spheres, whose radii are about 0.4 of each atom's shortest bond and so grow with it, are Fe1 1.93, Fe2 2.57, Co 1.17, Ga −0.06 μB.", "This is the lowest state found from 16 collinear starts. On the structure relaxed from parallel spins, rougher runs with fewer k-points give the states these energies in meV per Fe or Co atom, by the share of pairs that are opposed: parallel, 0; 1/4 of Fe1–Fe2 at 2.52 Å and 1/3 of Co–Fe1 at 2.91 Å, +74; 1/4 of Fe1–Fe2 at 2.52 Å and half of Co–Fe1 at 2.91 Å (0.9 μB on Co), +78. With each relaxed and with the full k-points, the best other state lies 76 meV per Fe or Co atom higher. The list leaves out further states, from +114 up.", "Band gap (BLYP): none, so it is a metal. The density of states at the Fermi level, averaged over about 0.1 eV, is 0.98 per eV per atom. Its spin polarisation is 45%, in favour of the minority spin."]}, "run_times": {"this_calculation": ["The learned potential PET-OMat, first guess at the structure, which DFT may not use (4 atoms): 11 s on 4 vCPUs (AMD EPYC).", "BLYP single point, 11 runs: from 6 s (4 atoms, 6×6×6 k-mesh, spin-polarised) to 54 s (16 atoms, 216 k-points, spin-polarised, light settings) on 4 vCPUs (Intel Xeon), summing to 2.7 min.", "BLYP relaxation, 2 runs (4 atoms, spin-polarised): 14 s (9×9×9 k-mesh, 6 steps) and 36 s (16×16×16 k-mesh, 4 steps) on 4 vCPUs (Intel Xeon).", "BLYP relaxation (8 atoms, 500 k-points, spin-polarised, 5 steps): 8 s on 16 vCPUs (AMD EPYC).", "BLYP single point, 8 runs (spin-polarised, light settings): from 10 s (4 atoms, 8×8×8 k-mesh) to 79 s (4 atoms, 9×9×9 k-mesh) on 4 vCPUs, summing to 4.5 min.", "BLYP single point with band energies (4 atoms, 16×16×16 k-mesh, bands at 145 k-points, spin-polarised): 20 s on 4 vCPUs (Intel Xeon).", "Together these used 36 vCPU-minutes."]}}